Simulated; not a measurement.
{"formula": "Nb2Ni2In", "space_group": "P4/mbm", "property": "orbital make-up of the electronic states", "method": {"name": "r²SCAN, with Löwdin's projections of the states", "program": "our DFT code", "known_error": "In our tests on 61 crystals, our DFT code and VASP agreed within 0.05 eV on a centre and 1 point on a share nine times in ten, but another choice of orbitals often changes a share by 10 to 60% of itself, and typically moves a centre by 0.1 eV, or by 0.3 for an early metal's d and 0.7 for a metal's p."}, "notes": ["Our DFT code projects the states on free atoms' orbitals, made orthogonal by Löwdin's method, and our own script averages over energy, so counts and shares are approximate.", "A shell's centre is the mean energy of the middle 80% of its filled states, over all its element's atoms, and its marks are the means around their 10% and 90% points. Its count includes its share of the bonds, so a formally empty shell has one too.", "Energies are from the Fermi level, and states are counted down to −12 eV, or −17 for Nb 4d, In 5s and In 5p. A shell may have gaps between its marks, so its centre is a mean and needn't be a level. Weight in a distant band can pull a mark far out, and the centre too.", "Densities of states are of both spins, and are converged to about 5%, except beside narrow peaks and in dips. Those at the Fermi level are averaged over about 0.1 eV, so beside a steep edge they take in its tail.", "The rest of the states lies in shells that aren't named, such as most elements' outer s, or in no orbital, as between the atoms. Most metals' empty p shells aren't projected on, so their neighbours' counts and shares take in part of that weight.", "These states are calculated without spin–orbit coupling, which would split In 5p."], "values": {"filled_shells": {"Nb 4d": {"electrons_per_atom": 4.3, "centre_eV": -2.72, "lower_mark_eV": -5.1, "upper_mark_eV": -0.5}, "Ni 3d": {"electrons_per_atom": 8.8, "centre_eV": -2.63, "lower_mark_eV": -3.9, "upper_mark_eV": -1.3}, "In 5s": {"electrons_per_atom": 1.0, "centre_eV": -6.98, "lower_mark_eV": -8.7, "upper_mark_eV": -3.2}, "In 5p": {"electrons_per_atom": 2.4, "centre_eV": -3.51, "lower_mark_eV": -6.4, "upper_mark_eV": -0.9}}, "states_at_the_fermi_level_per_eV_per_atom": 0.68, "mean_states_per_eV_per_atom_in_ranges_from_the_fermi_level": {"−1.5 to 0 eV": 0.74, "−0.3 to 0 eV": 0.59, "0 to 0.3 eV": 0.97, "0 to 1.5 eV": 0.98}, "shares_at_the_fermi_level_percent": {"Nb 4d": 59, "Ni 3d": 31, "In 5p": 2, "In 5s": 1, "the rest": 7}, "states_at_the_fermi_level_per_eV_per_atom_of_its_element": {"Nb 4d": 1.01, "Ni 3d": 0.52, "In 5s": 0.026, "In 5p": 0.082}}, "structure": {"cell": {"a": 6.909, "c": 3.235}, "sites": [["Nb", "4g", 0.1709, 0.6709, 0], ["Ni", "4h", 0.3769, 0.8769, 0.5], ["In", "2b", 0, 0, 0.5]], "relaxed_in": "r²SCAN", "starting_structure": "a calculated one from the Alexandria database"}, "ground_state": {"method": "r²SCAN", "program": "our DFT code", "energy_above_hull_meV_per_atom": 79, "magnetic_order": "none"}, "notes_on_the_results": {"notes": ["Within 1.5 eV of the Fermi level the density of states, per eV and atom and averaged over about 0.1 eV, is highest (1.47) at +1.45 eV. Within 1.5 eV of the Fermi level it is lowest (0.50) at −0.80 eV.", "The remaining notes are on the crystal's structure and ground state.", "The crystal lies 79 meV per atom above another structure of this formula, one built by analogy with a form of Zr₂Ni₂In, in space group P4_2/mnm."]}, "run_times": {"this_property": ["Our DFT code, r²SCAN single point with density of states (10 atoms, 275 k-points, 2,000-point k-mesh for the density of states): 16 s on 16 vCPUs (AMD EPYC)."]}}